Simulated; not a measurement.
{"formula": "Sr6PtBi2", "space_group": "P-62m", "property": "orbital make-up of the electronic states", "method": {"name": "r²SCAN+rVV10, with Löwdin's projections of the states", "program": "our DFT code", "known_error": "In our tests on 61 crystals, our DFT code and VASP agreed within 0.05 eV on a centre and 1 point on a share nine times in ten, but another choice of orbitals often changes a share by 10 to 60% of itself, and typically moves a centre by 0.1 eV, or by 0.3 for an early metal's d and 0.7 for a metal's p."}, "notes": ["Our DFT code projects the states on free atoms' orbitals, made orthogonal by Löwdin's method, and our own script averages over energy, so counts and shares are approximate.", "A shell's centre is the mean energy of the middle 80% of its filled states, over all its element's atoms, and its marks are the means around their 10% and 90% points. Its count includes its share of the bonds, so a formally empty shell has one too.", "Energies are from the Fermi level, and states are counted down to −12 eV, or −17 for Bi 6s and Bi 6p. A shell may have gaps between its marks, so its centre is a mean and needn't be a level. Weight in a distant band can pull a mark far out, and the centre too.", "Densities of states are of both spins, and are converged to about 5%, except beside narrow peaks and in dips. Those at the Fermi level are averaged over about 0.1 eV, so beside a steep edge they take in its tail.", "The rest of the states lies in shells that aren't named, such as most elements' outer s, or in no orbital, as between the atoms. Most metals' empty p shells aren't projected on, so their neighbours' counts and shares take in part of that weight.", "The empty d shell of Sr is projected on for the shares, and not for the counts.", "The d shell of Sr is wide enough to take in part of the neighbours' states, so its weight at the Fermi level can be too high.", "These states are calculated without spin–orbit coupling, which would split Bi 6p and Pt 5d."], "caution": "The crystal's structure or ground state is in some doubt; see the notes after the results.", "structure": {"cell": {"a": 8.831, "c": 4.783}, "sites": [["Sr", "3f", 0.4048, 0, 0], ["Sr", "3g", 0.7577, 0, 0.5], ["Pt", "1a", 0, 0, 0], ["Bi", "2d", "1/3", "2/3", 0.5]], "relaxed_in": "r²SCAN+rVV10", "starting_structure": "a calculated one from the Alexandria database"}, "values": {"filled_shells": {"Pt 5d": {"electrons_per_atom": 9.5, "centre_eV": -2.69, "lower_mark_eV": -3.0, "upper_mark_eV": -2.5}, "Bi 6s": {"electrons_per_atom": 1.9, "centre_eV": -10.85, "lower_mark_eV": -11.0, "upper_mark_eV": -9.7}, "Bi 6p": {"electrons_per_atom": 4.9, "centre_eV": -2.36, "lower_mark_eV": -3.2, "upper_mark_eV": -1.3}}, "states_at_the_fermi_level_per_eV_per_atom": 0.34, "mean_states_per_eV_per_atom_in_ranges_from_the_fermi_level": {"−1.5 to 0 eV": 0.34, "−0.3 to 0 eV": 0.49, "0 to 0.3 eV": 0.48, "0 to 1.5 eV": 0.89}, "shares_at_the_fermi_level_percent": {"Sr 4d": 61, "Bi 6p": 7, "Pt 5d": 1, "Bi 6s": 1, "the rest": 30}, "states_at_the_fermi_level_per_eV_per_atom_of_its_element": {"Sr 4d": 0.31, "Pt 5d": 0.043, "Bi 6s": 0.008, "Bi 6p": 0.11}}, "ground_state": {"method": "r²SCAN+rVV10", "program": "our DFT code", "energy_above_hull_meV_per_atom": 80, "magnetic_order": "ferromagnetic", "kind_of_order_is_decided_in_this_method": false}, "notes_on_the_results": {"notes": ["Within 1.5 eV of the Fermi level the density of states, per eV and atom and averaged over about 0.1 eV, is highest (1.52) at +1.05 eV. Within 1.5 eV of the Fermi level it is lowest (0.072) at −1.10 eV.", "The remaining notes are on the crystal's structure and ground state.", "The magnetic order is undecided, since a rougher run with opposed spins, which are slight within the atomic spheres, ended near or below parallel spins and wasn't followed up. DFT often gives a metal weak moments that the real one lacks, so this one's may not be real."]}, "run_times": {"this_property": ["Our DFT code, r²SCAN+rVV10 single point with density of states, 4 runs (9 atoms, 1,134-point k-mesh for the density of states, spin-polarised): from 69 s (200 k-points) to 3.3 min (539 k-points) on 16 vCPUs, summing to 7.4 min.", "Of these, the runs added for the analysis of the shells (methods run: r²SCAN+rVV10) used 71 vCPU-minutes.", "Of these, the runs added for the analysis of the Fermi level (methods run: r²SCAN+rVV10) used 47 vCPU-minutes.", "A calculation may also rest on runs that weren't added for it."]}}